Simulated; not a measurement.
{"formula": "Pr2Zn6Ge3", "space_group": "P-62m", "property": "orbital make-up of the electronic states", "method": {"name": "r²SCAN, with Löwdin's projections of the states", "program": "our DFT code", "known_error": "In our tests on 61 crystals, our DFT code and VASP agreed within 0.05 eV on a centre and 1 point on a share nine times in ten, but another choice of orbitals often changes a share by 10 to 60% of itself, and typically moves a centre by 0.1 eV, or by 0.3 for an early metal's d and 0.7 for a metal's p."}, "notes": ["Our DFT code projects the states on free atoms' orbitals, made orthogonal by Löwdin's method, and our own script averages over energy, so counts and shares are approximate.", "A shell's centre is the mean energy of the middle 80% of its filled states, over all its element's atoms, and its marks are the means around their 10% and 90% points. Its count includes its share of the bonds, so a formally empty shell has one too.", "In our tests against measurement (in arXiv:1505.05245 and arXiv:2007.11150), r²SCAN put the d states of Zn and Cd 1.6 to 3.2 eV too high.", "Energies are from the Fermi level, and states are counted down to −17 eV. A shell may have gaps between its marks, so its centre is a mean and needn't be a level. Weight in a distant band can pull a mark far out, and the centre too.", "Densities of states are of both spins, and are converged to about 5%, except beside narrow peaks and in dips. Those at the Fermi level are averaged over about 0.1 eV, so beside a steep edge they take in its tail.", "The rest of the states lies in shells that aren't named, such as most elements' outer s, or in no orbital, as between the atoms. Most metals' empty p shells aren't projected on, so their neighbours' counts and shares take in part of that weight.", "The d shell of Pr is wide enough to take in part of the neighbours' states, so its weight in the filled states and at the Fermi level can be too high.", "The remaining notes are on the crystal's structure and ground state.", "Pr is calculated as trivalent, with its 4f electrons held in the core, so their moment and levels are left out. Its PAW file is pslibrary's, regenerated with an added f projector that was set by agreement with VASP."], "structure": {"cell": {"a": 7.621, "c": 4.105}, "sites": [["Pr", "2c", "1/3", "2/3", 0], ["Zn", "3f", 0.1878, 0, 0], ["Zn", "3g", 0.7102, 0, 0.5], ["Ge", "3g", 0.3784, 0, 0.5]], "relaxed_in": "r²SCAN", "starting_structure": "a measured one from the Crystallography Open Database"}, "values": {"filled_shells": {"Pr 5d": {"electrons_per_atom": 2.6, "centre_eV": -2.85, "lower_mark_eV": -8.0, "upper_mark_eV": -0.7}, "Zn 3d": {"electrons_per_atom": 10.0, "centre_eV": -8.05, "lower_mark_eV": -8.5, "upper_mark_eV": -7.6}, "Ge 4s": {"electrons_per_atom": 1.5, "centre_eV": -9.38, "lower_mark_eV": -10.8, "upper_mark_eV": -4.7}, "Ge 4p": {"electrons_per_atom": 3.7, "centre_eV": -3.34, "lower_mark_eV": -6.8, "upper_mark_eV": -1.3}}, "states_at_the_fermi_level_per_eV_per_atom": 0.12, "mean_states_per_eV_per_atom_in_ranges_from_the_fermi_level": {"−1.5 to 0 eV": 0.25, "−0.3 to 0 eV": 0.092, "0 to 0.3 eV": 0.2, "0 to 1.5 eV": 0.37}, "shares_at_the_fermi_level_percent": {"Pr 5d": 43, "Ge 4p": 14, "Ge 4s": 2, "Zn 3d": 2, "the rest": 39}, "states_at_the_fermi_level_per_eV_per_atom_of_its_element": {"Pr 5d": 0.28, "Zn 3d": 0.003, "Ge 4s": 0.01, "Ge 4p": 0.06}}, "ground_state": {"method": "r²SCAN", "program": "our DFT code", "energy_above_hull_meV_per_atom": 0, "magnetic_order_without_4f_moments": "none"}, "notes_on_the_results": {"notes": ["Within 1.5 eV of the Fermi level the density of states, per eV and atom and averaged over about 0.1 eV, is highest (0.62) at +1.15 eV. Within 1.5 eV of the Fermi level it is lowest (0.084) at −0.10 eV."]}, "run_times": {"this_property": ["Our DFT code, r²SCAN single point with density of states (11 atoms, 324 k-points, 1,600-point k-mesh for the density of states): 30 s on 16 vCPUs (AMD EPYC)."]}}